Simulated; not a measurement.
{"formula": "Cu2Fe3Ti(PO4)6", "space_group": "P1", "property": "plasma frequency and Fermi velocity", "method": {"name": "r²SCAN+U (U = 3 eV on Cu, 2.5 eV on Fe and 1.4 eV on Ti)", "program": "The DFT code and BoltzTraP2 26.3.1", "known_error": "In our tests on 28 metals, its plasma frequencies missed the measured ones by 13% in the median and were mostly too high, most of all in the magnets Fe and FeSn, at 1.7 and 2.6 times the measured."}, "notes": ["BoltzTraP2 interpolated the bands from 666 irreducible k-points. The sums over the Fermi surface are at 300 K, without spin–orbit coupling. The plasma frequency is Drude's, unscreened. All electrons are taken to have one mean free path λ, which isn't calculated. Correlations that make electrons heavier are left out.", "These figures depend on the U, and this method can leave a real Mott insulator metallic.", "These are the figures of the magnetic order that is given, and can change much with that order.", "The remaining notes are on the crystal's structure and ground state.", "r²SCAN+U can choose the wrong magnetic order, or give one to a crystal that really has none.", "With a U, an order of the d orbitals can distort a crystal far more than it really does."], "caution": "The crystal's structure or ground state is in some doubt; see the notes after the results.", "values": {"plasma_frequency_eV": 0.39, "rms_fermi_velocity_1e5_m_per_s": 0.88, "resistivity_times_mean_free_path_1e-16_ohm_m2": 302, "lowest_plasma_frequency_eV": 0.28, "highest_plasma_frequency_eV": 0.49, "resistivity_times_mean_free_path_along_best_axis_1e-16_ohm_m2": 206, "resistivity_times_mean_free_path_along_worst_axis_1e-16_ohm_m2": 545, "spin_polarisation_of_current_percent": 20}, "structure": {"cell": {"a": 8.305, "b": 8.32, "c": 8.554, "alpha": 92.48, "beta": 117.91, "gamma": 118.28}, "sites": [["Cu", "1a", 0, 0, 0], ["Cu", "1a", 0.0031, 0.5023, 0.5077], ["Fe", "1a", 0.2921, 0.3605, 0.6546], ["Fe", "1a", 0.2925, 0.8593, 0.1547], ["Fe", "1a", 0.7163, 0.1468, 0.8601], ["Ti", "1a", 0.7084, 0.6419, 0.3572], ["P", "1a", 0.2019, 0.4582, 0.2554], ["P", "1a", 0.2127, 0.9454, 0.4713], ["P", "1a", 0.4775, 0.2436, 0.0376], ["P", "1a", 0.5212, 0.7573, 0.9711], ["P", "1a", 0.7908, 0.0578, 0.5417], ["P", "1a", 0.7965, 0.5465, 0.7548], ["O", "1a", 0.0263, 0.7438, 0.4445], ["O", "1a", 0.0415, 0.2601, 0.0953], ["O", "1a", 0.1665, 0.4471, 0.4175], ["O", "1a", 0.1727, 0.6124, 0.185], ["O", "1a", 0.179, 0.9371, 0.2765], ["O", "1a", 0.1844, 0.1081, 0.5078], ["O", "1a", 0.2981, 0.0841, 0.0594], ["O", "1a", 0.3396, 0.5984, 0.7782], ["O", "1a", 0.359, 0.3064, 0.8847], ["O", "1a", 0.406, 0.8291, 0.0185], ["O", "1a", 0.4263, 0.9797, 0.6243], ["O", "1a", 0.4365, 0.5146, 0.3278], ["O", "1a", 0.57, 0.5015, 0.6845], ["O", "1a", 0.5729, 0.0219, 0.3913], ["O", "1a", 0.5985, 0.1778, 0.9953], ["O", "1a", 0.6283, 0.6859, 0.1253], ["O", "1a", 0.6538, 0.4055, 0.232], ["O", "1a", 0.7075, 0.9168, 0.9586], ["O", "1a", 0.8095, 0.8928, 0.4832], ["O", "1a", 0.8246, 0.0597, 0.7337], ["O", "1a", 0.8254, 0.3898, 0.8178], ["O", "1a", 0.8336, 0.5621, 0.5908], ["O", "1a", 0.9667, 0.7452, 0.9172], ["O", "1a", 0.9711, 0.2578, 0.5626]], "relaxed_in": "r²SCAN+U (U = 3 eV on Cu, 2.5 eV on Fe and 1.4 eV on Ti)", "starting_structure": "a calculated one from the Materials Project"}, "ground_state": {"method": "r²SCAN+U", "program": "dft", "energy_above_hull_meV_per_atom": 54, "magnetic_order": "ferrimagnetic", "kind_of_order_is_decided_in_this_method": false}, "notes_on_the_results": {"notes": ["The plasma frequency is 0.49 eV at 23° from [011], 0.38 at 17° from [110] and 0.28 at 30° from a, with a root mean square of 0.39.", "The resistivity times λ is 206 × 10⁻¹⁶ Ω m² at 26° from [011], 309 at 18° from [110] and 545 at 27° from a, with a harmonic mean of 302.", "The mean plasma frequency is 0.30 eV for the majority spin and 0.25 eV for the minority spin, which add in squares. In these sums the two spins have 0.06 and 0.03 states per eV and atom, with root-mean-square velocities of 0.86 and 0.92 × 10⁵ m/s. With one relaxation time, the current's spin polarisation is 20%, in favour of the majority spin.", "The remaining notes are on the crystal's structure and ground state.", "The crystal's relaxation began in space group R3 with 36 atoms in the primitive cell, and didn't keep that symmetry.", "The magnetic order is undecided, since the lowest states are too close to rank with confidence.", "The ground state's Fermi level lies about 0.3 eV below a gap of about 1.4 eV, with 1 hole between them for every 36 atoms.", "The crystal comes out as a metal with its U, which suits insulators: a U favours moments, and an order of charges or orbitals that would open a gap can be missed."]}, "run_times": {"this_property": ["r²SCAN+U single point with band energies, 9 runs (36 atoms, 6×6×6 k-mesh, spin-polarised): from 4.4 min (bands at 106 k-points) to 7.0 min (bands at 222 k-points) on 16 vCPUs (AMD EPYC), summing to 52 min.", "BoltzTraP2, band interpolation and Boltzmann transport, 3 runs (36 atoms, 13 bands): from 4 s (106 irreducible k-points) to 5 s (666 irreducible k-points) on 4 vCPUs (AMD EPYC), summing to 13 s.", "Together these used 14 vCPU-hours."]}}